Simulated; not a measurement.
{"formula": "Sr2AgIn7", "space_group": "P-4m2", "property": "optical response and colour of a metal", "method": {"name": "r²SCAN", "program": "dft", "known_error": "In our tests on 21 metals, its reflectance near 633 nm missed the measured one by 4 percentage points in the median, but by 19 to 28 in copper, TiN and AuAl₂, and in an earlier test by 38 in VN."}, "notes": ["The spectrum is that of independent particles, without local fields or spin–orbit coupling. The free electrons' damping isn't calculated, but taken as 0.1 eV. The transitions between bands are smeared by 0.1 eV, and their lifetimes, which would smooth peaks and dips, are left out.", "A reflectance is a flat surface's at normal incidence, and the colour is that of its mirror reflection in daylight. They and ε are means over polarisations. The film is free-standing and has that mean ε, and the sunlight is AM1.5G. The sphere is far smaller than the wavelength, and a value for a range is a mean over photon energy.", "The lowest plasmon is taken as the first energy at which ε₁ rises through zero with an ε₂ under 2, or under 5 if that zero is sharp. The strongest peak of energy loss can lie far higher. Over 8 eV ε₁ often grazes zero, so the plasmon can be many eV wide, and another zero could have counted. Its energy hasn't been tested against measurement."], "values": {"unscreened_plasma_energy_of_free_electrons_eV": 4.27, "least_unscreened_plasma_energy_over_polarisations_eV": 2.08, "polarisation_of_plasmon_and_onset": "across c", "lowest_plasmon_eV": 10.92, "interband_onset_eV": null, "reflectance_percent": {"450 nm": 66, "550 nm": 59, "633 nm": 61, "650 nm": 61}, "permittivity_at_633_nm": {"ε1": -4.7, "ε2": 27}, "interband_ε2": {"0.5 eV": 43, "0.75 eV": 30, "1 eV": 29, "1.25 eV": 26, "1.5 eV": 31, "2 eV": 25, "3 eV": 14, "5 eV": 3.7}, "plasmonic_quality_−ε1/ε2_at_633_nm": 0.18, "colour_CIELAB": {"L*": 82, "a*": 4, "b*": -4, "C*": 6}, "sunlight_absorbed_by_an_opaque_piece_percent": 38, "daylight_through_a_10_nm_film_percent": 19, "width_of_hyperbolic_range_eV": 0.0, "absorption_of_a_small_sphere_in_water_um2_per_um3": {"400 to 700 nm": 12, "700 to 1350 nm": 5.0}, "mean_interband_ε2_from_800_to_2500_nm": 31}, "structure": {"cell": {"a": 4.745, "c": 12.399}, "sites": [["Sr", "2g", 0, 0.5, 0.2394], ["Ag", "1a", 0, 0, 0], ["In", "1b", 0.5, 0.5, 0], ["In", "1c", 0.5, 0.5, 0.5], ["In", "1d", 0, 0, 0.5], ["In", "2g", 0, 0.5, 0.6429], ["In", "2g", 0, 0.5, 0.8694]], "relaxed_in": "r²SCAN", "starting_structure": "a calculated one from the Alexandria database"}, "ground_state": {"method": "r²SCAN", "program": "dft", "energy_above_hull_meV_per_atom": 9, "magnetic_order": "none"}, "notes_on_the_results": {"notes": ["The free electrons' plasma energy is 4.27 eV (5.0 across c and 2.1 along c). The plasmon is given for light polarised across c, where the crystal conducts best. That polarisation's ε₁ first rises through zero at 1.19 eV, but with an ε₂ of 16 that is too damped to count as a plasmon. The lowest zero that is sharp, or has little loss, is the plasmon at 10.92 eV.", "For light polarised across c, the ε₂ of the transitions between bands is already over 1 at 0.3 eV, the lowest energy that is looked at, so no onset is given. A clear window, in which it stays under 1 just above the plasmon, is looked for only where the plasmon lies under 5 eV.", "The absorption of a small sphere of it in water has no strong, clear peak between 0.5 and 5 eV, but rises to 129 μm² per μm³ by 5 eV. The sphere's plasmon needs ε₁ near −3.5 and a small ε₂.", "From 0.3 eV, the lowest energy that is looked at, to 1.19 eV, ε₁ is negative for one polarisation and positive for another, and that is the widest of several such stretches. But to count as hyperbolic it has to be larger in size than ε₂ in both, and no such range is 0.05 eV wide. Within that stretch it comes nearest at 0.40 eV, where ε is −134 + 70i across c and 37 + 65i along c."]}, "run_times": {"this_property": ["r²SCAN single point with independent-particle optics (10 atoms, 256 k-points, 128-point k-mesh for the optics, 153 bands, k·p interpolation between the k-points): 2.2 min on 4 vCPUs (AMD EPYC)."]}}